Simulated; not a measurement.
{"formula": "CaPdPtIn2", "space_group": "P4/nmm", "property": "electric field gradients and quadrupole couplings", "method": {"name": "r²SCAN", "program": "our DFT code", "known_error": "These runs use's own PAW data, which differ from the ground state's."}, "notes": ["The gradients are for atoms at rest. Vzz is the tensor's principal value of largest size. A coupling is the size of eQVzz/h, for the isotope's tabulated quadrupole moment Q (Stone, IAEA, INDC(NDS)-0833, 2021). A site's number counts its element's sites in the structure's order.", "Spin–orbit coupling is left out, which can move the gradients at and beside Pt and In. In our tests it moved some heavy elements' by next to nothing, and Bi's in Bi₂Se₃ by over half.", "We haven't compared a gradient at Pt with measurement, so the known error doesn't cover it."], "caution": "Some of these results are doubtful; see the notes after them.", "structure": {"origin_choice": 2, "cell": {"a": 4.302, "c": 11.896}, "sites": [["Ca", "2c", 0.25, 0.25, 0.2626], ["Pd", "2a", 0.75, 0.25, 0], ["Pt", "2c", 0.25, 0.25, 0.6447], ["In", "2b", 0.75, 0.25, 0.5], ["In", "2c", 0.25, 0.25, 0.8673]], "relaxed_in": "r²SCAN", "starting_structure": "a calculated one from the Open Quantum Materials Database"}, "values": {"sites": {"Ca": {"Vzz_1e21_V_per_m2": 2.27, "asymmetry": 0.0, "isotope": "43Ca", "quadrupole_coupling_size_MHz": 2.24, "highest_NQR_line_MHz": 0.48}, "Pd": {"Vzz_1e21_V_per_m2": 4.49, "asymmetry": 0.0, "isotope": "105Pd", "quadrupole_coupling_size_MHz": 71.6, "highest_NQR_line_MHz": 21.5}, "Pt": {"Vzz_1e21_V_per_m2": -10.1, "asymmetry": 0.0, "Vzz_axis": "along c (towards a neighbouring In)"}, "In1": {"Vzz_1e21_V_per_m2": -6.66, "asymmetry": 0.0, "isotope": "115In", "quadrupole_coupling_size_MHz": 124, "highest_NQR_line_MHz": 20.7}, "In2": {"Vzz_1e21_V_per_m2": -14.7, "asymmetry": 0.0, "isotope": "115In", "quadrupole_coupling_size_MHz": 275, "highest_NQR_line_MHz": 45.8}}}, "ground_state": {"method": "r²SCAN", "program": "our DFT code", "energy_above_hull_meV_per_atom": 67, "magnetic_order": "none"}, "notes_on_the_results": {"notes": ["By Löwdin's projections in our DFT code, Pt's d orbitals hold 9.14 electrons, and dxy + dx²−y² − (dxz + dyz)/2 − dz² is +0.05, with z along the axis of Vzz. These counts move charge from anions to cations, so they compare only between sites with like neighbours, and to about 0.03 electron. A positive imbalance makes Vzz more positive, but uneven p orbitals, which aren't counted, often outweigh it.", "The gradient at Pd and Pt is what is left of large parts that cancel. In our repeats of gradients over 0.3 × 10²¹ V/m² that passed our other checks, our DFT code's and VASP's sizes differed by over a quarter at 3 of 36 sites of Pd.", "At Ca, Pd, In1 and In2, a coarser mesh of k-points may change the gradient by up to a quarter, or by 0.04 × 10²¹ V/m² where it is small."]}, "run_times": {"this_property": ["Our DFT code, r²SCAN single point with electric field gradients (10 atoms, 1,800 k-points): 2.2 min on 4 vCPUs (Intel Xeon).", "Our DFT code, r²SCAN single point with electric field gradients on a coarser k-mesh as a check (10 atoms, 864 k-points): 55 s on 4 vCPUs (Intel Xeon).", "Our DFT code, r²SCAN single point (10 atoms, 384 k-points): 29 s on 4 vCPUs (Intel Xeon).", "Together these used 14 vCPU-minutes."]}}